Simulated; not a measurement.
{"formula": "Ba2Ag5In4", "space_group": "Fmmm", "property": "plasma frequency and Fermi velocity", "method": {"name": "r²SCAN", "program": "The DFT code and BoltzTraP2 26.3.1", "known_error": "In our tests on 28 metals, its plasma frequencies missed the measured ones by 13% in the median and were mostly too high, most of all in the magnets Fe and FeSn, at 1.7 and 2.6 times the measured."}, "notes": ["BoltzTraP2 interpolated the bands from 2346 irreducible k-points. The sums over the Fermi surface are at 300 K, without spin–orbit coupling. The plasma frequency is Drude's, unscreened. All electrons are taken to have one mean free path λ, which isn't calculated. Correlations that make electrons heavier are left out."], "structure": {"cell": {"a": 6.076, "b": 10.816, "c": 17.676}, "sites": [["Ba", "8i", 0, 0, 0.3523], ["Ag", "4a", 0, 0, 0], ["Ag", "8e", 0.25, 0.25, 0], ["Ag", "8f", 0.25, 0.25, 0.25], ["In", "16m", 0, 0.1613, 0.1258]], "relaxed_in": "r²SCAN", "starting_structure": "a calculated one from the Alexandria database"}, "values": {"plasma_frequency_eV": 3.44, "rms_fermi_velocity_1e5_m_per_s": 5.38, "resistivity_times_mean_free_path_1e-16_ohm_m2": 24.1, "lowest_plasma_frequency_eV": 3.28, "highest_plasma_frequency_eV": 3.62, "resistivity_times_mean_free_path_along_best_axis_1e-16_ohm_m2": 23.0, "resistivity_times_mean_free_path_along_worst_axis_1e-16_ohm_m2": 25.5}, "ground_state": {"method": "r²SCAN", "program": "dft", "energy_above_hull_meV_per_atom": 68, "magnetic_order": "none"}, "notes_on_the_results": {"notes": ["The plasma frequency is 3.62 eV along c, 3.41 along b and 3.28 along a, with a root mean square of 3.44. On their own k-mesh, these sums have 0.41 states per eV and atom at the Fermi level.", "The resistivity times λ is 23.0 × 10⁻¹⁶ Ω m² along c, 23.9 along b and 25.5 along a, with a harmonic mean of 24.1."]}, "run_times": {"this_property": ["r²SCAN single point with band energies, 10 runs (11 atoms, 192 k-points): from 17 s (bands at 65 k-points) to 73 s (bands at 320 k-points) on 16 vCPUs, summing to 8.0 min.", "BoltzTraP2, band interpolation and Boltzmann transport, 5 runs (11 atoms, 5 bands): from 5 s (65 irreducible k-points) to 36 s (2,346 irreducible k-points) on 4 vCPUs (Intel Xeon), summing to 58 s.", "Together these used 2.2 vCPU-hours."]}}